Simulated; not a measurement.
{"formula": "Mg2GeSe4", "space_group": "Pnma", "property": "an insulator's quasiparticle gap, as photoemission measures it", "method": {"name": "G₀W₀, starting from the crystal as relaxed in r²SCAN", "program": "dft", "settings": {"start": "r²SCAN"}, "as_run": ["G₀W₀ from r²SCAN, by the DFT code, on the structure that r²SCAN relaxed in the DFT code, with the screening's full dependence on frequency and without spin–orbit coupling or phonons."], "by_quantity": ["band gap, least direct gap: G₀W₀ from r²SCAN"], "in_general": "One step of many-body perturbation theory corrects a starting functional's band edges for screened exchange and correlation. Excitons, phonons and spin–orbit coupling, which usually lower absorption edges, are left out. Started from r²SCAN it averaged 0.1 eV above 24 simple solids' measured gaps, and started from HSE06 0.3, scattering by 0.2. From r²SCAN, shallow filled d levels left gaps too narrow, by 1.4 eV in CuCl and 0.5 in ZnO, probably partly because our basis is incomplete. The DFT code calculates the quasiparticle levels. Our own scripts extrapolate them in plane waves and k-points, interpolate the corrections onto the crystal's denser bands, and for heavy atoms may estimate spin–orbit coupling from its effect in r²SCAN."}, "notes": ["G₀W₀ from r²SCAN, by the DFT code, on the structure that r²SCAN relaxed in the DFT code, with the screening's full dependence on frequency and without spin–orbit coupling or phonons."], "caution": "Some of these results are doubtful; see the notes after them.", "structure": {"cell": {"a": 13.503, "b": 7.856, "c": 6.341}, "sites": [["Mg", "4a", 0, 0, 0], ["Mg", "4c", 0.2312, 0.25, 0.4968], ["Ge", "4c", 0.4116, 0.25, 0.9108], ["Se", "4c", 0.0709, 0.25, 0.748], ["Se", "4c", 0.4073, 0.25, 0.2787], ["Se", "8d", 0.168, 0.5157, 0.2458]], "relaxed_in": "r²SCAN", "starting_structure": "a calculated one from the Materials Project"}, "values": {"band_gap_by_G₀W₀_from_r²SCAN_in_eV": 3.03, "least_direct_gap_by_G₀W₀_from_r²SCAN_in_eV": 3.17, "excess_of_the_least_direct_gap_over_the_band_gap_by_G₀W₀_from_r²SCAN_in_eV": 0.14}, "notes_on_the_results": {"notes": ["Band gap by G₀W₀: 3.03 eV, indirect, from Γ to a point near k = (0, 0, 0.33). The least direct gap is 3.17 eV, at a point near k = (0, 0, 0.3). Here k is in the reciprocal axes of the conventional cell.", "In r²SCAN, G₀W₀'s two edge states lie 1.87 eV apart. With bare exact exchange in place of r²SCAN's exchange and correlation they would lie 8.2 eV apart, so screening takes back 5.1 eV. The quasiparticles' weights Z are 0.78 at the top and 0.80 at the bottom.", "Convergence: 8 k-points, with the screening and the empty bands cut off at 100 eV, give an unconverged 2.94 eV. Extrapolating the mesh, from 4 and 8 points, changes that by +0.03 eV. Extrapolating the basis, by runs with harder PAW files and cutoffs of up to 260 eV on a coarser mesh, and by a remainder that is fitted to higher cutoffs in small cells, changes it by +0.06 eV. An edge lies between the mesh's points, where the correction is interpolated. The numerical error is about ±0.06 eV, mostly from the basis.", "Spin–orbit coupling narrows r²SCAN's gap by 0.07 eV, and with its effect on each edge G₀W₀ would give about 2.96 eV."], "on_the_method": {"caveats": ["An edge lies between the mesh's points, where the correction is interpolated. The numerical error is about ±0.06 eV, mostly from the basis."], "uncertainty_of_the_calculation": {"band gap": "0.06 eV"}}}, "run_times": {"this_calculation": ["G₀W₀@r²SCAN quasiparticle energies with their ground state, 4 runs (28 atoms): from 29 s (4 k-points, 1,723 bands, 100 eV screening cutoff) to 96 s (2 k-points, 3,433 bands, 165 eV screening cutoff) on 16 vCPUs (AMD EPYC), summing to 4.6 min.", "G₀W₀@r²SCAN quasiparticle energies with their ground state (28 atoms, 2 k-points, 1,723 bands, 100 eV screening cutoff): 48 s on 4 vCPUs (AMD EPYC).", "G₀W₀@r²SCAN quasiparticle energies with their ground state (28 atoms, 2 k-points, 6,599 bands, 260 eV screening cutoff): 6.9 min on 60 vCPUs (AMD EPYC).", "r²SCAN single point with band energies (28 atoms, 18 k-points, bands at 2 k-points): 15 s on 4 vCPUs (AMD EPYC).", "r²SCAN+SOC single point with band energies (28 atoms, 18 k-points, with a search for the band edges over many further k-points): 56 s on 16 vCPUs (Intel Xeon).", "Together these used 8.4 vCPU-hours."]}}